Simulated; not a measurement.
{"formula": "KCuTiTeSe2", "space_group": "Cmcm", "property": "orbital make-up of the electronic states", "method": {"name": "r²SCAN+rVV10, with Löwdin's projections of the states", "program": "our DFT code", "known_error": "In our tests on 61 crystals, our DFT code and VASP agreed within 0.05 eV on a centre and 1 point on a share nine times in ten, but another choice of orbitals often changes a share by 10 to 60% of itself, and typically moves a centre by 0.1 eV, or by 0.3 for an early metal's d and 0.7 for a metal's p."}, "notes": ["Our DFT code projects the states on free atoms' orbitals, made orthogonal by Löwdin's method, and our own script averages over energy, so counts and shares are approximate.", "A shell's centre is the mean energy of the middle 80% of its filled states, over all its element's atoms, and its marks are the means around their 10% and 90% points. Its count includes its share of the bonds, so a formally empty shell has one too.", "Densities of states are of both spins, and are converged to about 5%, except beside narrow peaks and in dips. Those at the Fermi level are averaged over about 0.1 eV, so beside a steep edge they take in its tail.", "The empty d shell of K isn't projected on, though those of Ca, Sr and Ba are. So the other atoms' figures take in part of that weight, and can read up to about a fifth higher than they would beside one of those three.", "The rest of the states lies in shells that aren't named, such as most elements' outer s, or in no orbital, as between the atoms. Most metals' empty p shells aren't projected on, so their neighbours' counts and shares take in part of that weight.", "These states are calculated without spin–orbit coupling, which would split Se 4p and Te 5p."], "caution": "The crystal's structure or ground state is in some doubt; see the notes after the results.", "values": {"filled_shells": {"K 3p": {"electrons_per_atom": 6.0, "centre_eV": -14.71, "lower_mark_eV": -14.9, "upper_mark_eV": -14.4}, "Cu 3d": {"electrons_per_atom": 9.7, "centre_eV": -3.06, "lower_mark_eV": -4.2, "upper_mark_eV": -1.5}, "Ti 3d": {"electrons_per_atom": 2.7, "centre_eV": -2.82, "lower_mark_eV": -6.4, "upper_mark_eV": -0.7}, "Te 5s": {"electrons_per_atom": 1.8, "centre_eV": -11.72, "lower_mark_eV": -12.1, "upper_mark_eV": -8.4}, "Te 5p": {"electrons_per_atom": 4.6, "centre_eV": -3.22, "lower_mark_eV": -5.3, "upper_mark_eV": -1.0}, "Se 4p": {"electrons_per_atom": 4.8, "centre_eV": -3.37, "lower_mark_eV": -5.1, "upper_mark_eV": -1.4}}, "states_at_the_fermi_level_per_eV_per_atom": 0.12, "mean_states_per_eV_per_atom_in_ranges_from_the_fermi_level": {"−1.5 to 0 eV": 0.43, "−0.3 to 0 eV": 0.17, "0 to 0.3 eV": 0.19, "0 to 1.5 eV": 0.67}, "shares_at_the_fermi_level_percent": {"Ti 3d": 49, "Te 5p": 20, "Se 4p": 20, "Cu 3d": 9, "the rest": 3}, "states_at_the_fermi_level_per_eV_per_atom_of_its_element": {"Cu 3d": 0.064, "Ti 3d": 0.36, "Te 5s": 0.001, "Te 5p": 0.15, "Se 4p": 0.073}}, "structure": {"cell": {"a": 3.767, "b": 15.276, "c": 10.274}, "sites": [["K", "4c", 0, 0.2285, 0.25], ["Cu", "4c", 0, 0.5314, 0.25], ["Ti", "4a", 0, 0, 0], ["Te", "4c", 0, 0.9192, 0.25], ["Se", "8f", 0, 0.3881, 0.5537]], "relaxed_in": "r²SCAN+rVV10", "starting_structure": "a calculated one from the Open Quantum Materials Database"}, "ground_state": {"method": "r²SCAN+rVV10", "program": "our DFT code", "energy_above_hull_meV_per_atom": 39, "magnetic_order": "antiferromagnetic", "kind_of_order_is_decided_in_this_method": false}, "notes_on_the_results": {"notes": ["Energies are from the Fermi level, and states are counted down to −12 eV, or −17 for K 3p, Ti 3d, Te 5s, Te 5p and Se 4p. A shell may have gaps between its marks, so its centre is a mean and needn't be a level. Weight in a distant band can pull a mark far out, and the centre too.", "Within 1.5 eV of the Fermi level the density of states, per eV and atom and averaged over about 0.1 eV, is highest (1.32) at +0.75 eV. It stays above half of that from +0.43 to +1.18 eV. Within 1.5 eV of the Fermi level it is lowest (0.085) at +1.45 eV.", "The remaining notes are on the crystal's structure and ground state.", "The magnetic order is undecided, since the lowest states are too close to rank with confidence. DFT often gives a metal weak moments that the real one lacks, so this one's may not be real."]}, "run_times": {"this_property": ["Our DFT code, r²SCAN+rVV10 single point with density of states (12 atoms, 400 k-points, 2,268-point k-mesh for the density of states, spin-polarised): 19 min on 16 vCPUs (Intel Xeon)."]}}